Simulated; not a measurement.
{"formula": "Sr2NbO3N", "space_group": "Cmcm", "property": "phonon spectrum", "method": {"name": "harmonic phonons by finite displacements in r²SCAN", "program": "Our DFT code for the forces and phonopy 4.13 for the interpolation, with our own scripts for the force constants and sums", "known_error": "In our tests of r²SCAN, 11 of 136 crystals with a measured structure had an imaginary mode, and in 7 crystals whose lowest mode was at 20i to 73i cm⁻¹, VASP's lay within 9 cm⁻¹ of it."}, "notes": ["The force constants are from frozen waves at 6 distinct wavevectors, on a superlattice that is at least 11 Å across.", "The LO–TO splitting is from Born charges and ε∞ found by perturbation theory in our DFT code with r²SCAN.", "The optical frequencies at Γ are without the shift of the longitudinal modes.", "The zone's boundary is listed only where a wave doubles the cell.", "The dispersion's lines are in the reciprocal axes of the conventional cell, and run from Γ up to the wave that doubles the primitive cell. A point with * is interpolated, which is least sure for the lowest branches, and can make a real mode imaginary. At ζ = 0 the longitudinal modes have their shift for that direction.", "A negative frequency is an imaginary one.", "Wavevectors q are in the reciprocal axes of the conventional cell."], "caution": "Some of these results are doubtful; see the notes after them.", "structure": {"cell": {"a": 12.493, "b": 5.794, "c": 5.724}, "sites": [["Sr", "8g", 0.144, 0.2265, 0.25], ["Nb", "4c", 0, 0.7305, 0.25], ["O", "4a", 0, 0, 0], ["O", "8g", 0.1609, 0.7747, 0.25], ["N", "4b", 0, 0.5, 0]], "relaxed_in": "r²SCAN", "starting_structure": "a calculated one from the Open Quantum Materials Database"}, "values": {"has_imaginary_modes": true, "most_imaginary_frequency_cm-1": -131, "most_imaginary_at": "Γ", "highest_frequency_cm-1": 990, "optical_frequencies_at_gamma_cm-1": [-131, -70, 100, 100, 104, 112, 116, 119, 136, 137, 143, 154, 166, 185, 188, 202, 206, 207, 225, 230, 240, 254, 255, 284, 288, 365, 384, 387, 405, 419, 467, 478, 489, 493, 495, 544, 579, 607, 957], "highest_longitudinal_frequency_at_gamma_cm-1": 990, "frequencies_at_zone_boundary_cm-1": {"q = (1, 0, 0)": [-128, 47, 65, 66, 89, 90, 93, 104, 118, 130, 133, 135, 142, 157, 158, 170, 173, 173, 186, 193, 201, 226, 228, 228, 261, 263, 263, 288, 379, 399, 410, 412, 448, 461, 476, 490, 509, 541, 579, 611, 661, 957], "q = (1/2, 1/2, 0)": [25, 71, 73, 82, 84, 86, 106, 122, 128, 131, 136, 142, 154, 164, 168, 169, 184, 188, 211, 216, 217, 237, 254, 259, 265, 290, 315, 320, 357, 384, 392, 413, 446, 459, 504, 509, 514, 535, 548, 601, 719, 985], "q = (1, 0, 1/2)": [64, 64, 103, 103, 115, 115, 119, 119, 136, 136, 139, 139, 156, 156, 171, 171, 190, 190, 197, 197, 236, 236, 243, 243, 296, 296, 313, 313, 374, 374, 416, 416, 434, 434, 513, 513, 535, 535, 551, 551, 906, 906], "q = (0, 0, 1/2)": [69, 69, 88, 88, 106, 106, 108, 108, 128, 128, 146, 146, 147, 147, 192, 192, 203, 203, 225, 225, 230, 230, 252, 252, 298, 298, 316, 316, 379, 379, 387, 387, 442, 442, 488, 488, 521, 521, 567, 567, 916, 916], "q = (1/2, 1/2, 1/2)": [73, 73, 89, 89, 102, 102, 110, 110, 128, 128, 130, 130, 142, 142, 166, 166, 186, 186, 204, 204, 248, 248, 263, 263, 280, 280, 352, 352, 360, 360, 431, 431, 442, 442, 483, 483, 517, 517, 534, 534, 896, 896]}, "dispersion_cm-1": {"(ζ, 0, 0)": {"ζ = 0": [-131, -70, 0, 0, 0, 100, 100, 103, 112, 116, 119, 136, 137, 143, 154, 166, 188, 189, 202, 207, 221, 225, 230, 240, 254, 255, 284, 288, 384, 387, 405, 418, 455, 467, 478, 489, 495, 544, 579, 607, 672, 957], "ζ = 1/2*": [-129, -37, 43, 43, 85, 94, 96, 110, 110, 113, 118, 143, 147, 152, 155, 158, 161, 186, 191, 207, 211, 226, 231, 247, 251, 254, 278, 288, 383, 390, 409, 415, 452, 458, 484, 490, 502, 542, 579, 608, 667, 957], "ζ = 1": [-128, 47, 65, 66, 89, 90, 93, 104, 118, 130, 133, 135, 142, 157, 158, 170, 173, 173, 186, 193, 201, 226, 228, 228, 261, 263, 263, 288, 379, 399, 410, 412, 448, 461, 476, 490, 509, 541, 579, 611, 661, 957]}, "(0, ζ, 0)": {"ζ = 0": [-131, -70, 0, 0, 0, 100, 100, 103, 112, 116, 119, 136, 137, 143, 160, 171, 185, 202, 206, 207, 225, 230, 240, 243, 255, 284, 288, 365, 384, 387, 405, 418, 419, 478, 479, 489, 493, 503, 579, 607, 682, 990], "ζ = 1/2*": [23, 68, 73, 81, 87, 95, 100, 108, 126, 137, 139, 144, 145, 168, 170, 171, 184, 191, 209, 213, 221, 238, 245, 264, 266, 292, 310, 332, 356, 385, 392, 407, 439, 473, 491, 514, 515, 534, 549, 601, 718, 985], "ζ = 1": [-128, 47, 65, 66, 89, 90, 93, 104, 118, 130, 133, 135, 142, 157, 158, 170, 173, 173, 186, 193, 201, 226, 228, 228, 261, 263, 263, 288, 379, 399, 410, 412, 448, 461, 476, 490, 509, 541, 579, 611, 661, 957]}, "(0, 0, ζ)": {"ζ = 0": [-70, 0, 0, 0, 100, 100, 103, 112, 116, 119, 136, 137, 143, 154, 166, 185, 188, 202, 202, 206, 225, 230, 240, 254, 255, 284, 288, 365, 384, 384, 387, 405, 419, 467, 478, 489, 493, 495, 544, 607, 834, 957], "ζ = 1/4*": [-4, 48, 55, 81, 96, 101, 109, 117, 122, 123, 128, 132, 160, 176, 176, 178, 201, 209, 211, 218, 229, 239, 245, 246, 255, 256, 339, 356, 369, 370, 397, 407, 410, 464, 482, 492, 504, 507, 553, 588, 869, 945], "ζ = 1/2": [69, 69, 88, 88, 106, 106, 108, 108, 128, 128, 146, 146, 147, 147, 192, 192, 203, 203, 225, 225, 230, 230, 252, 252, 298, 298, 316, 316, 379, 379, 387, 387, 442, 442, 488, 488, 521, 521, 567, 567, 916, 916]}}, "density_of_states": {"bin_width_cm-1": 50, "percent_of_modes": [2, 11, 17, 14, 11, 7, 4, 6, 6, 5, 8, 3, 0, 0, 0, 0, 0, 1, 1, 1], "percent_imaginary": 0.4}, "mean_frequency_cm-1": null, "zero_point_energy_meV_per_atom": null, "vibrational_entropy_J_per_K_mol_atoms": null, "isochoric_heat_capacity_J_per_K_mol_atoms": null}, "ground_state": {"method": "r²SCAN", "program": "our DFT code", "energy_above_hull_meV_per_atom": 0, "magnetic_order": "none"}, "notes_on_the_results": {"notes": ["There are imaginary modes at 2 of the 6 wavevectors that were calculated. The lowest calculated mode is 131i cm⁻¹ at Γ. It has 44% of its kinetic energy on O, 35% on Nb and 21% on N, and moves the atoms mostly along c. So the crystal would distort at 0 K, unless zero-point motion prevents it. Heat can make such a structure stable, which harmonic phonons can't show.", "The sums over the modes don't count as values, since they need every mode to be real. With every imaginary mode, which is 0.4% of all, taken as a real one of the same size, the sums over the zone give a mean frequency of 290 cm⁻¹, a zero-point energy of 53.9 meV per atom, and at 298 K an entropy of 25.1 and a heat capacity of 20.6 J/(K·mol of atoms). The lowest gap in the spectrum runs from 611 to 661 cm⁻¹.", "The remaining notes are on the crystal's structure and ground state.", "At its size, the gap in r²SCAN is typically 20 to 40% too narrow, by our tests, and can be under half the real one."]}, "run_times": {"this_property": ["Our DFT code, r²SCAN single point (14 atoms, 256 k-points): 23 s on 4 vCPUs (AMD EPYC).", "Our DFT code, r²SCAN single point, 63 runs: from 11 s (14 atoms, 256 k-points) to 60 s (28 atoms, 128 k-points) on 16 vCPUs, summing to 31 min.", "Our DFT code, r²SCAN DFPT permittivity and Born charges with their ground state (14 atoms, 120 k-points, 675-point k-mesh for the density and further k-points of its own for the field's response): 1.9 min on 16 vCPUs (AMD EPYC).", "phonopy, phonon spectrum and thermal properties from given force constants (14 atoms): 5 s on 4 vCPUs (AMD EPYC).", "phonopy, phonon density of states from given force constants (14 atoms): 3 s on 4 vCPUs (AMD EPYC).", "phonopy, phonon dispersion from given force constants (14 atoms): 2 s on 4 vCPUs (AMD EPYC).", "Together these used 8.9 vCPU-hours."]}}